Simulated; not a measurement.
{"formula": "HgPuO4", "space_group": "P2_1/c", "property": "orbital make-up of the electronic states", "method": {"name": "r²SCAN+U (U = 1 eV on Pu), with Löwdin's projections of the states", "program": "dft", "known_error": "We haven't tested it with a U on an f shell, and without a U another choice of orbitals often changes a share by 10 to 60% of itself, and typically moves a centre by 0.1 eV, or by 0.3 for an early metal's d and 0.7 for a metal's p."}, "notes": ["The DFT code projects the states on free atoms' orbitals, made orthogonal by Löwdin's method, and our own script averages over energy, so counts and shares are approximate.", "A shell's centre is the mean energy of the middle 80% of its filled states, over all its element's atoms, and its marks are the means around their 10% and 90% points. Its count includes its share of the bonds, so a formally empty shell has one too.", "What a shell has below the lowest energy that is counted, as in the 2s bands of N, O and F, is left out, so its count can be short.", "Energies are from the valence-band top, and states are counted down to −12 eV, or −17 for Hg 5d. A shell may have gaps between its marks, so its centre is a mean and needn't be a level. Weight in a distant band can pull a mark far out, and the centre too.", "The U lowers the filled states of the shell that it acts on and raises the empty ones, so these figures depend on its size.", "In reality the 5f states of Pu are much changed by spin–orbit coupling and by correlation, which are left out, so their figures are only a rough guide.", "The shares of the highest filled and the lowest empty state are means over any states that are degenerate with them. Those within 0.3 eV can differ, since a flatter band nearby can outweigh that state.", "The rest of the states lies in shells that aren't named, such as most elements' outer s, or in no orbital, as between the atoms. Most metals' empty p shells aren't projected on, so their neighbours' counts and shares take in part of that weight.", "The d shell of Pu is wide enough to take in part of the neighbours' states, so its weight in the filled states can be too high.", "These states are calculated without spin–orbit coupling, which would split Hg 5d.", "The remaining notes are on the crystal's structure and ground state.", "r²SCAN+U can choose the wrong magnetic order, or give one to a crystal that really has none."], "caution": "The crystal's structure or ground state is in some doubt; see the notes after the results.", "structure": {"cell": {"a": 6.643, "b": 5.433, "c": 5.935, "beta": 111.84}, "sites": [["Hg", "2a", 0, 0, 0], ["Pu", "2d", 0.5, 0, 0.5], ["O", "4e", 0.1812, 0.1089, 0.3374], ["O", "4e", 0.4331, 0.7806, 0.8076]], "relaxed_in": "r²SCAN+U (U = 1 eV on Pu)", "starting_structure": "a calculated one from the Alexandria database"}, "values": {"filled_shells": {"Hg 5d": {"electrons_per_atom": 9.7, "centre_eV": -5.27, "lower_mark_eV": -6.2, "upper_mark_eV": -3.2}, "Pu 6d": {"electrons_per_atom": 1.6, "centre_eV": -3.59, "lower_mark_eV": -5.2, "upper_mark_eV": -1.6}, "Pu 5f": {"electrons_per_atom": 4.8, "centre_eV": -1.77, "lower_mark_eV": -3.5, "upper_mark_eV": -0.4}, "O 2p": {"electrons_per_atom": 4.5, "centre_eV": -2.54, "lower_mark_eV": -4.8, "upper_mark_eV": -0.7}}, "shares_within_0.3_eV_of_the_valence_band_top_percent": {"O 2p": 46, "Pu 5f": 40, "Hg 5d": 4, "the rest": 10}, "shares_within_0.3_eV_of_the_conduction_band_bottom_percent": {"Pu 5f": 82, "O 2p": 14, "Pu 6d": 1, "the rest": 3}, "shares_of_the_highest_filled_state_percent": {"Pu 5f": 46, "O 2p": 45, "Hg 5d": 3, "the rest": 5}, "shares_of_the_lowest_empty_state_percent": {"Pu 5f": 90, "O 2p": 7, "the rest": 3}, "other_spins_edge_below_the_valence_band_top_eV": 0.06, "other_spins_edge_above_the_conduction_band_bottom_eV": 0.7, "top_and_bottom_have_opposite_spins": false}, "ground_state": {"method": "r²SCAN+U", "program": "dft", "energy_above_hull_meV_per_atom": 127, "magnetic_order": "ferromagnetic", "kind_of_order_is_decided_in_this_method": false}, "notes_on_the_results": {"notes": ["The remaining notes are on the crystal's structure and ground state.", "The crystal's relaxation moved far from the starting structure.", "The ground state's moments on plutonium are the spins alone, without the orbital moments that spin–orbit coupling brings. The real moments on plutonium, and their order, may be quite different, or they may vanish.", "The magnetic order is undecided, since the lowest states are too close to rank with confidence.", "The gap depends on the order: in r²SCAN+U and on the same k-points, another state, with opposed spins and no net moment, has a gap that is 0.18 eV wider.", "The electrons with a U may settle in several states, and this is the lowest that a search found in this cell."]}, "run_times": {"this_property": ["r²SCAN+U single point with density of states (12 atoms, 100 k-points, 900-point k-mesh for the density of states, spin-polarised): 95 s on 16 vCPUs (Intel Xeon)."]}}